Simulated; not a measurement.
{"formula": "C6H12O4·H2O", "space_group": "C2", "property": "spin–orbit splittings at the band edges", "method": {"name": "r²SCAN with spin–orbit coupling", "program": "dft", "known_error": "In our tests on 11 semiconductors with no atom heavier than tellurium, r²SCAN's split-off energies were typically 5% under the measured ones (in Carrier and Wei, arXiv:cond-mat/0403409), while its gaps are usually too narrow, and its spin splittings have had only one test against measurement (Sakano et al., arXiv:1205.3005)."}, "notes": ["The bands, and so the gap, were made self-consistent with spin–orbit coupling, with no atom moved.", "Coordinates of k are in the reciprocal axes of the conventional cell.", "The remaining notes are on the crystal's structure and ground state.", "In a crystal of molecules, the gap in r²SCAN+rVV10 was typically 35 to 45% narrower than by G₀W₀ in our tests."], "caution": "The crystal's structure or ground state is in some doubt; see the notes after the results.", "values": {"r²SCAN_gap_without_the_coupling_eV": 6.29, "r²SCAN_gap_with_the_coupling_eV": 6.29, "valence_top_at": "zone-boundary point k = (1, 0, −0.5)", "conduction_bottom_at": "near k = (0.13, 0.01, −0.08)", "valence_spin_splitting_meV": 0, "valence_spin_splitting_coefficient_α_eV_Å": "under 0.05", "conduction_spin_splitting_meV": 0}, "structure": {"cell": {"a": 10.473, "b": 7.233, "c": 5.047, "beta": 103.13}, "sites": [["C", "4c", 0.0741, 0, 0.524], ["C", "4c", 0.0752, 0.6498, 0.5314], ["C", "4c", 0.1305, 0.8257, 0.6772], ["H", "4c", 0.0443, 0.2661, 0.8891], ["H", "4c", 0.0813, 0.5245, 0.1862], ["H", "4c", 0.1001, 0.0055, 0.3246], ["H", "4c", 0.1112, 0.5292, 0.6589], ["H", "4c", 0.1079, 0.8271, 0.8784], ["H", "4c", 0.22, 0.1596, 0.7018], ["H", "4c", 0.2373, 0.8252, 0.7072], ["O", "2a", 0, 0.3455, 0], ["O", "4c", 0.1181, 0.638, 0.2825], ["O", "4c", 0.1236, 0.1614, 0.6754]], "relaxed_in": "r²SCAN+rVV10", "starting_structure": "a measured one from the Crystallography Open Database"}, "ground_state": {"method": "r²SCAN+rVV10", "program": "dft", "energy_above_hull_meV_per_atom": 123, "magnetic_order": "none"}, "notes_on_the_results": {"notes": ["Without the coupling, neither edge is a threefold level that lies clear of the other bands, so no split-off energy is given.", "Spins at the valence edge: the band's two branches lie within 1 meV of each other. Near the zone-boundary point k = (1, 0, −0.5) they have no splitting that is linear in k, or one with a coefficient under 0.05 eV Å. The fit gives about 0.005, which is too small to be resolved here.", "Spins at the conduction edge: the band's two branches lie within 1 meV of each other. The edge lies 0.117 Å⁻¹ from Γ, where time reversal makes them meet, and 1.1 meV lower than the band there. That is more than the splitting, so the edge has been moved by something else, and no linear coefficient describes it.", "The remaining notes are on the crystal's structure and ground state.", "Its volume ends 6% smaller than in the measured structure from which it began. The calculation leaves out thermal and zero-point expansion.", "Learned potentials relaxed some other structures of this formula and put them higher, and DFT didn't calculate them, so one may still be lower."]}, "run_times": {"this_property": ["r²SCAN single point (25 atoms, 60 k-points): 8 s on 4 vCPUs (AMD EPYC).", "r²SCAN single point (25 atoms, 216 k-points): 10 s on 16 vCPUs (AMD EPYC).", "r²SCAN single point with band energies, 2 runs (25 atoms, 60 k-points): 5 s (bands at 35 k-points) and 11 s (bands at 115 k-points) on 16 vCPUs (AMD EPYC).", "r²SCAN single point with band energies (25 atoms, 60 k-points, bands at 15 k-points): 10 s on 4 vCPUs (AMD EPYC).", "r²SCAN+SOC single point with band energies (25 atoms, 60 k-points, with a search for the band edges over many further k-points): 23 s on 16 vCPUs (AMD EPYC).", "Together these used 14 vCPU-minutes."]}}